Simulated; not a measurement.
{"formula": "Tl2U3O8(IO3)4", "space_group": "P-1", "property": "Bader charges", "method": {"name": "r²SCAN, with Bader's analysis of the density", "program": "our DFT code", "known_error": "In our tests on over 100 crystals, our DFT code's and VASP's mean charges of an element differed by 0.01 e in the median, and by about 0.3 e at most, in perchlorates, where our DFT code's match a calculation with all the electrons."}, "notes": ["Sites are numbered by element in the order of the structure's list, and are given only where an element's atoms differ by 0.05 e or more.", "A Bader charge is not an oxidation state: in a salt it's usually smaller, and in an alloy it also counts how the atoms share the space.", "Our own script averages the atoms' charges, and gives any maximum of the density on a bond between two like atoms of a non-metal or metalloid to those atoms.", "The values leave out spin–orbit coupling.", "The remaining notes are on the crystal's structure and ground state.", "Where empty 5f levels set the gap, that in r²SCAN can be far narrower than a hybrid functional's, and we haven't tested it against measurement.", "With spin–orbit coupling a gap in r²SCAN is usually too narrow, so it needn't be nearer the real one than the gap without."], "structure": {"cell": {"a": 7.073, "b": 8.039, "c": 9.109, "alpha": 91.47, "beta": 105.33, "gamma": 91.61}, "sites": [["Tl", "2i", 0.2485, 0.5918, 0.8409], ["U", "1a", 0, 0, 0], ["U", "2i", 0.4482, 0.0784, 0.8049], ["I", "2i", 0.1248, 0.7996, 0.3798], ["I", "2i", 0.293, 0.3495, 0.4366], ["O", "2i", 0.0437, 0.287, 0.4403], ["O", "2i", 0.0517, 0.2097, 0.0769], ["O", "2i", 0.0898, 0.5997, 0.2836], ["O", "2i", 0.1053, 0.1032, 0.7086], ["O", "2i", 0.2291, 0.9078, 0.2383], ["O", "2i", 0.3093, 0.9862, 0.986], ["O", "2i", 0.3489, 0.5224, 0.5741], ["O", "2i", 0.4253, 0.1874, 0.5549], ["O", "2i", 0.4266, 0.8683, 0.7246], ["O", "2i", 0.4647, 0.2917, 0.876]], "relaxed_in": "r²SCAN", "starting_structure": "a measured one from the Crystallography Open Database"}, "values": {"mean_charges_e": {"Tl": 0.88, "U": 3.06, "I": 2.72, "O": -1.09}, "charges_of_unlike_sites_e": {"O1": -1.12, "O2": -0.95, "O3": -1.1, "O4": -1.17, "O5": -1.19, "O6": -1.16, "O7": -1.12, "O8": -1.15, "O9": -0.97, "O10": -0.97}, "mean_basin_volumes_Å3": {"Tl": 30.0, "U": 14.5, "I": 17.4, "O": 15.8}}, "ground_state": {"method": "r²SCAN", "program": "our DFT code", "energy_above_hull_meV_per_atom": 0, "magnetic_order": "none"}, "notes_on_the_results": {"notes": ["The basins leave out 2% of the cell, where the density is under 0.001 electrons per bohr³."]}, "run_times": {"this_property": ["Our DFT code, r²SCAN single point with Bader charges (29 atoms, 90 k-points): 53 s on 16 vCPUs (AMD EPYC)."]}}